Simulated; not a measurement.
{"formula": "Na2TlMnI6", "space_group": "R3", "property": "magnetic ordering temperature, exchange couplings and magnons", "method": {"name": "r²SCAN linear response, with a classical Monte Carlo", "program": "The DFT code and UppASD 6.0.2"}, "notes": ["The spins are turned slightly, with all the electrons free to relax, and the energy is mapped on E = −Σ J e·e over pairs of unit vectors, so a positive J favours parallel spins.", "The response leaves out the U with which the crystal was relaxed.", "The Curie–Weiss temperature is much rougher than an ordering temperature, and can have the wrong sign where couplings compete.", "A coupling's neighbours are the number of such pairs that an atom of its first site has, on average.", "The values leave out spin–orbit coupling.", "The remaining notes are on the crystal's structure and ground state.", "r²SCAN+U+rVV10 can choose the wrong magnetic order, or give one to a crystal that really has none."], "caution": "Some of these results are doubtful; see the notes after them.", "structure": {"cell": {"a": 7.761, "c": 21.065}, "sites": [["Na", "3a", 0, 0, 0], ["Na", "3a", 0, 0, 0.491], ["Tl", "3a", 0, 0, 0.187], ["Mn", "3a", 0, 0, 0.6825], ["I", "9b", -0.0043, 0.6989, 0.5972], ["I", "9b", 0.0191, 0.3213, 0.7562]], "relaxed_in": "r²SCAN+U+rVV10 (U = 1.7 eV on Mn)", "starting_structure": "a calculated one from the Alexandria database"}, "values": {"curie_temperature_K": 180, "mean_field_temperature_K": 212, "curie_weiss_temperature_K": 212, "model_keeps_the_order": true, "magnon_bandwidth_meV": 33, "mean_spins_with_what_they_induce_μB": {"Mn": 4.05}, "chief_couplings": [{"pair": "Mn–Mn", "distance_Å": 7.76, "neighbours": 6, "J_meV": 4.13}, {"pair": "Mn–Mn", "distance_Å": 8.33, "neighbours": 6, "J_meV": 2.94}, {"pair": "Mn–Mn", "distance_Å": 11.38, "neighbours": 6, "J_meV": 1.61}]}, "ground_state": {"method": "r²SCAN+U+rVV10", "program": "dft", "energy_above_hull_meV_per_atom": 79, "magnetic_order": "ferromagnetic"}, "notes_on_the_results": {"notes": ["An oxide or a halide without a gap is often a false metal, whose couplings can be far from the real crystal's.", "In this calculation it is a metal. The moment on Tl (0.15 μB) counts as induced, and not as a spin. Induced moments are by Hirshfeld's partitioning.", "All of one atom's couplings add up to: Mn +54.8 meV. The model fades them out between 12 and 24 Å, and each sum is of the faded ones, though the chief couplings are given whole.", "In the model this order is stable against every small turn, so no spiral, canting or other order lies lower.", "The magnons are from linear spin-wave theory without anisotropy, and the stiffness D of ħω = Dq² is 377 meV Å². That is an exchange stiffness A of 1.7 pJ/m. But the long waves depend too much on distant couplings for that to be given as a value. The higher magnons would be broadened by the electrons' spin flips.", "The response is on a k-mesh of 320 points, with a smearing of 0.1 eV.", "A metal's distant couplings converge slowly. In our test on 142 metals of up to 16 atoms, by the force theorem, a k-mesh 1.5 times as fine, with the couplings faded out by 36 Å, changed the mean-field temperature by a median 1%. It changed those stiffnesses and magnon speeds that we would give as values by a median 3%, and one in ten by over 14%, and it reversed the order's stability against small turns in 9 of the metals.", "The remaining notes are on the crystal's structure and ground state.", "The Mn ions lie on a symmetry axis and, by a rough count from the net moment, may have their d level partly filled, and no run started from a Jahn–Teller distortion that alternates from ion to ion. So r²SCAN+U+rVV10 could have missed a gap that needs such a distortion, or an order of the orbitals or charges.", "The crystal comes out as a metal with its U, which suits insulators: a U favours moments, and an order of charges or orbitals that would open a gap can be missed."]}, "run_times": {"this_property": ["r²SCAN single point (10 atoms, 50 k-points, spin-polarised, light settings): 59 s on 4 vCPUs (Intel Xeon).", "r²SCAN single point with exchange couplings (10 atoms, 320 k-points, spin-polarised): 7.2 min on 16 vCPUs (Intel Xeon).", "UppASD, classical Heisenberg Monte Carlo temperature scan with the model's ground state and spin waves (1 spin and 76 couplings per cell, supercells of some thousands of spins): 1.8 min on 2 vCPUs (Intel Xeon).", "Together these used 2.0 vCPU-hours."]}}